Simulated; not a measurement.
{"formula": "Na2ZrGe2O7", "space_group": "P-1", "property": "dielectric response", "method": {"name": "r²SCAN perturbation theory, at 0 K", "program": "dft", "known_error": "In our tests against measurements, in r²SCAN, electronic permittivities under 5, in transition metals' compounds, were typically 10% off (4 crystals), and static ones under 20 were 4% off (85, mostly measured at room temperature)."}, "notes": ["The indices and the reflectance, at normal incidence, hold well below the gap and above the vibrations, and the polarisability is by Clausius and Mossotti's relation. A single permittivity is a mean over directions, and the single index and the reflectance follow from the mean electronic permittivity. The principal indices are listed lowest first, and the birefringence is their spread.", "Tensors have x along a and y in the plane of a and b, and a Born tensor is that of the atom at its site's listed position, with a row for each direction of the field. An element's sites are numbered in the structure's order.", "The listed frequencies are harmonic, at Γ and transverse, with each degenerate set given once. Stability away from Γ wasn't calculated.", "The remaining notes are on the crystal's structure and ground state.", "The gap in r²SCAN is typically 20 to 30% too narrow, by our tests."], "structure": {"cell": {"a": 5.641, "b": 6.65, "c": 9.157, "alpha": 70.23, "beta": 89.02, "gamma": 87.21}, "sites": [["Na", "2i", 0.2255, 0.4085, 0.1192], ["Na", "2i", 0.2699, 0.1571, 0.5055], ["Zr", "2i", 0.2678, 0.8014, 0.2771], ["Ge", "2i", 0.1977, 0.5529, 0.6644], ["Ge", "2i", 0.2755, 0.8536, 0.8561], ["O", "2i", 0.0471, 0.0202, 0.7532], ["O", "2i", 0.1021, 0.504, 0.3409], ["O", "2i", 0.2149, 0.5928, 0.8493], ["O", "2i", 0.2517, 0.7906, 0.5142], ["O", "2i", 0.2793, 0.7969, 0.0545], ["O", "2i", 0.4026, 0.3504, 0.6693], ["O", "2i", 0.4461, 0.0905, 0.2301]], "relaxed_in": "r²SCAN", "starting_structure": "a calculated one from the Materials Project"}, "values": {"static_permittivity": 11.7, "electronic_permittivity": 3.15, "ionic_permittivity": 8.58, "refractive_index": 1.78, "principal_refractive_indices": [1.735, 1.784, 1.808], "birefringence": 0.073, "reflectance_below_the_gap": 0.078, "electronic_polarisability_Å3_per_formula_unit": 16.1, "static_permittivity_tensor": [[15.3, 1.03, 0.1], [1.03, 9.89, 0.83], [0.1, 0.83, 10.0]], "electronic_permittivity_tensor": [[3.25, -0.04, 0.03], [-0.04, 3.02, -0.01], [0.03, -0.01, 3.19]], "born_charges_e": [{"site": "Na1", "mean": 1.09, "tensor": [[1.07, -0.05, -0.04], [-0.02, 1.15, -0.04], [-0.03, -0.01, 1.05]]}, {"site": "Na2", "mean": 1.13, "tensor": [[1.1, 0.01, -0.01], [0.01, 1.18, 0.09], [0.01, 0.04, 1.11]]}, {"site": "Zr", "mean": 5.43, "tensor": [[5.92, 0.43, -0.02], [-0.65, 4.79, -0.35], [0.27, 0.05, 5.57]]}, {"site": "Ge1", "mean": 3.42, "tensor": [[3.58, -0.38, 0.08], [0.22, 3.3, 0.63], [-0.14, -0.42, 3.4]]}, {"site": "Ge2", "mean": 3.53, "tensor": [[3.49, -0.2, 0.15], [0.27, 3.38, -0.29], [0.08, 0.4, 3.73]]}, {"site": "O1", "mean": -2.18, "tensor": [[-3.08, 1.1, -0.53], [1.1, -1.96, 0.42], [-0.56, 0.31, -1.48]]}, {"site": "O2", "mean": -2.07, "tensor": [[-2.56, -0.98, 0.21], [-0.83, -2.15, 0.14], [0.3, 0.38, -1.5]]}, {"site": "O3", "mean": -1.93, "tensor": [[-1.34, -0.11, -0.1], [-0.37, -2.48, -0.69], [-0.09, -0.59, -1.97]]}, {"site": "O4", "mean": -2.07, "tensor": [[-1.37, -0.04, 0.15], [-0.11, -1.65, -0.03], [0.18, 0.05, -3.19]]}, {"site": "O5", "mean": -2.15, "tensor": [[-1.19, -0.04, -0.02], [-0.04, -1.37, -0.41], [-0.01, -0.8, -3.88]]}, {"site": "O6", "mean": -2.14, "tensor": [[-3.07, 1.07, -0.39], [1.13, -2.01, 0.2], [-0.44, 0.34, -1.33]]}, {"site": "O7", "mean": -2.08, "tensor": [[-2.54, -0.83, 0.51], [-0.72, -2.18, 0.33], [0.44, 0.24, -1.51]]}], "infrared_active_frequencies_cm-1": [79, 117, 145, 149, 162, 175, 190, 193, 201, 208, 218, 235, 241, 249, 264, 277, 282, 295, 304, 333, 345, 374, 430, 436, 456, 556, 707, 725, 758, 765, 835, 875, 926], "permittivity_that_each_adds": [1.32, 0.88, 0.05, 0.41, 0.05, 0.09, 0.09, 0.01, 0.18, 0.19, 0.2, 0.68, 0.56, 0.41, 0.24, 0.14, 0.32, 0.22, 0.72, 0.17, 0.16, 0.05, 0.22, 0.24, 0.02, 0.06, 0.26, 0.23, 0.07, 0.19, 0.1, 0.02, 0.03], "other_optical_frequencies_cm-1": [57, 80, 86, 105, 111, 120, 130, 160, 163, 171, 187, 194, 212, 220, 230, 241, 258, 260, 297, 310, 323, 342, 356, 362, 409, 419, 444, 473, 580, 698, 733, 744, 764, 805, 855, 911], "highest_polar_longitudinal_frequency_cm-1": 957}, "ground_state": {"method": "r²SCAN", "program": "dft", "energy_above_hull_meV_per_atom": 0, "magnetic_order": "none"}, "notes_on_the_results": {"notes": ["Of the 8.58 that the ions add to the mean permittivity, 1.32 comes from the vibration at 79 cm⁻¹ (kinetic energy 86% Na and 12% O), 0.88 from that at 117 cm⁻¹ (77% Na and 16% O) and 0.72 from that at 304 cm⁻¹ (67% O, 20% Ge and 12% Zr). The polar vibrations' mean frequency, weighted by what each adds and taken over inverse squares, is 151 cm⁻¹.", "The lowest optical vibration's kinetic energy is 53% O, 18% Na, 16% Ge and 13% Zr, and the highest one's 90% O and 10% Ge.", "The structure's symmetry forbids piezoelectricity."]}, "run_times": {"this_property": ["r²SCAN DFPT Γ-point phonons, permittivity and Born charges with their ground state (24 atoms, 36 k-points, further k-points of its own for the field's response): 84 s on 16 vCPUs (Intel Xeon)."]}}